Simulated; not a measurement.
{"formula": "La2RhPt6B", "space_group": "R-3m", "property": "orbital make-up of the electronic states", "method": {"name": "r²SCAN, with Löwdin's projections of the states", "program": "our DFT code", "known_error": "In our tests on 61 crystals, our DFT code and VASP agreed within 0.05 eV on a centre and 1 point on a share nine times in ten, but another choice of orbitals often changes a share by 10 to 60% of itself, and typically moves a centre by 0.1 eV, or by 0.3 for an early metal's d and 0.7 for a metal's p."}, "notes": ["Our DFT code projects the states on free atoms' orbitals, made orthogonal by Löwdin's method, and our own script averages over energy, so counts and shares are approximate.", "A shell's centre is the mean energy of the middle 80% of its filled states, over all its element's atoms, and its marks are the means around their 10% and 90% points. Its count includes its share of the bonds, so a formally empty shell has one too.", "Energies are from the Fermi level, and states are counted down to −12 eV, or −17 for La 5d and B 2p. A shell may have gaps between its marks, so its centre is a mean and needn't be a level. Weight in a distant band can pull a mark far out, and the centre too.", "Densities of states are of both spins, and are converged to about 5%, except beside narrow peaks and in dips. Those at the Fermi level are averaged over about 0.1 eV, so beside a steep edge they take in its tail.", "The rest of the states lies in shells that aren't named, such as most elements' outer s, or in no orbital, as between the atoms. Most metals' empty p shells aren't projected on, so their neighbours' counts and shares take in part of that weight.", "The d shell of La is wide enough to take in part of the neighbours' states, so its weight in the filled states and at the Fermi level can be too high.", "The f shell of La is empty in the free atom, so its count is mixed in from other states, and its weight in the filled states and at the Fermi level depends much on the projection.", "These states are calculated without spin–orbit coupling, which would split Pt 5d."], "values": {"filled_shells": {"La 5d": {"electrons_per_atom": 2.0, "centre_eV": -3.05, "lower_mark_eV": -5.3, "upper_mark_eV": -0.8}, "La 4f": {"electrons_per_atom": 0.2, "centre_eV": -2.33, "lower_mark_eV": -4.5, "upper_mark_eV": -0.6}, "Rh 4d": {"electrons_per_atom": 8.3, "centre_eV": -2.14, "lower_mark_eV": -4.6, "upper_mark_eV": -0.6}, "Pt 5d": {"electrons_per_atom": 8.9, "centre_eV": -3.39, "lower_mark_eV": -5.7, "upper_mark_eV": -1.4}, "B 2p": {"electrons_per_atom": 2.6, "centre_eV": -5.45, "lower_mark_eV": -7.5, "upper_mark_eV": -0.9}}, "states_at_the_fermi_level_per_eV_per_atom": 0.6, "mean_states_per_eV_per_atom_in_ranges_from_the_fermi_level": {"−1.5 to 0 eV": 0.76, "−0.3 to 0 eV": 0.64, "0 to 0.3 eV": 0.46, "0 to 1.5 eV": 0.37}, "shares_at_the_fermi_level_percent": {"Pt 5d": 47, "Rh 4d": 18, "La 5d": 11, "B 2p": 7, "La 4f": 2, "the rest": 16}, "states_at_the_fermi_level_per_eV_per_atom_of_its_element": {"La 5d": 0.34, "La 4f": 0.047, "Rh 4d": 1.07, "Pt 5d": 0.47, "B 2p": 0.4}}, "structure": {"cell": {"a": 5.634, "c": 20.239}, "sites": [["La", "6c", 0, 0, 0.2899], ["Rh", "3a", 0, 0, 0], ["Pt", "18h", 0.1589, 0.8411, 0.1067], ["B", "3b", 0, 0, 0.5]], "relaxed_in": "r²SCAN", "starting_structure": "a calculated one from the Alexandria database"}, "ground_state": {"method": "r²SCAN", "program": "our DFT code", "energy_above_hull_meV_per_atom": 92, "magnetic_order": "none"}, "notes_on_the_results": {"notes": ["Within 1.5 eV of the Fermi level the density of states, per eV and atom and averaged over about 0.1 eV, is highest (1.01) at −0.95 eV. Within 1.5 eV of the Fermi level it is lowest (0.23) at +1.00 eV."]}, "run_times": {"this_property": ["Our DFT code, r²SCAN single point with density of states (10 atoms, 8×8×8 k-mesh, 14×14×14 k-mesh for the density of states): 48 s on 16 vCPUs (Intel Xeon)."]}}